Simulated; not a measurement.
{"formula": "KSeO2F", "space_group": "P2_1/m", "property": "orbital make-up of the electronic states", "method": {"name": "r²SCAN, with Löwdin's projections of the states", "program": "our DFT code", "known_error": "In our tests on 61 crystals, our DFT code and VASP agreed within 0.05 eV on a centre and 1 point on a share nine times in ten, but another choice of orbitals often changes a share by 10 to 60% of itself, and typically moves a centre by 0.1 eV, or by 0.3 for an early metal's d and 0.7 for a metal's p."}, "notes": ["Our DFT code projects the states on free atoms' orbitals, made orthogonal by Löwdin's method, and our own script averages over energy, so counts and shares are approximate.", "A shell's centre is the mean energy of the middle 80% of its filled states, over all its element's atoms, and its marks are the means around their 10% and 90% points. Its count includes its share of the bonds, so a formally empty shell has one too.", "What a shell has below the lowest energy that is counted, as in the 2s bands of N, O and F, is left out, so its count can be short.", "Energies are from the valence-band top, and states are counted down to −12 eV, or −17 for K 3p. A shell may have gaps between its marks, so its centre is a mean and needn't be a level. Weight in a distant band can pull a mark far out, and the centre too.", "The shares of the highest filled and the lowest empty state are means over any states that are degenerate with them. Those within 0.3 eV can differ, since a flatter band nearby can outweigh that state.", "The rest of the states lies in shells that aren't named, such as most elements' outer s, or in no orbital, as between the atoms. Most metals' empty p shells aren't projected on, so their neighbours' counts and shares take in part of that weight.", "These states are calculated without spin–orbit coupling, which would split Se 4p.", "The remaining notes are on the crystal's structure and ground state.", "The gap in r²SCAN is typically 20 to 30% too narrow, by our tests."], "values": {"filled_shells": {"K 3p": {"electrons_per_atom": 6.0, "centre_eV": -10.96, "lower_mark_eV": -11.1, "upper_mark_eV": -10.7}, "Se 4p": {"electrons_per_atom": 2.1, "centre_eV": -4.41, "lower_mark_eV": -7.1, "upper_mark_eV": -1.3}, "O 2p": {"electrons_per_atom": 4.9, "centre_eV": -1.94, "lower_mark_eV": -5.2, "upper_mark_eV": -0.4}, "F 2p": {"electrons_per_atom": 5.6, "centre_eV": -3.71, "lower_mark_eV": -6.2, "upper_mark_eV": -2.1}}, "shares_within_0.3_eV_of_the_valence_band_top_percent": {"O 2p": 71, "Se 4p": 9, "F 2p": 6, "the rest": 13}, "shares_within_0.3_eV_of_the_conduction_band_bottom_percent": {"Se 4p": 57, "O 2p": 27, "F 2p": 8, "the rest": 9}, "shares_of_the_highest_filled_state_percent": {"O 2p": 67, "Se 4p": 10, "F 2p": 8, "the rest": 14}, "shares_of_the_lowest_empty_state_percent": {"Se 4p": 57, "O 2p": 27, "F 2p": 7, "the rest": 9}}, "structure": {"cell": {"a": 4.532, "b": 5.991, "c": 7.171, "beta": 109.75}, "sites": [["K", "2e", 0.1537, 0.25, 0.3237], ["Se", "2e", 0.4394, 0.25, 0.8477], ["O", "4f", 0.3622, 0.03, 0.7028], ["F", "2e", 0.0664, 0.25, 0.9117]], "relaxed_in": "r²SCAN", "starting_structure": "a calculated one from the Materials Project"}, "ground_state": {"method": "r²SCAN", "program": "our DFT code", "energy_above_hull_meV_per_atom": 0, "magnetic_order": "none"}, "notes_on_the_results": {"notes": ["The highest energy at which K 3p holds most of the states is −10.85 eV, and the next band begins 0.40 eV above that."]}, "run_times": {"this_property": ["Our DFT code, r²SCAN single point with density of states (10 atoms, 120 k-points, 1,170-point k-mesh for the density of states): 18 s on 16 vCPUs (AMD EPYC)."]}}